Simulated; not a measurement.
{"material": "rutile TiO₂ with 2 Ga for Ti and 2 interstitial Li in 8 formula units, in the lowest arrangement found, stress-free", "wanted": "its energy against competing phases", "series": ["rutile TiO₂ with 2 Ga for Ti in 8 formula units, made neutral, in the lowest arrangement found, stress-free: what makes it neutral changes", "rutile TiO₂ with 2 M for Ti and 2 interstitial Li in 8 formula units, in the lowest arrangement found, stress-free: M changes", "rutile TiO₂ with n times 1 Ga for Ti and 1 interstitial Li, in the lowest arrangement found, stress-free: the share changes"], "method": "Plane-wave PAW DFT in VASP 6.6.1 (a patched build, r10 and r13), at 0 K and without spin, in a neutral periodic cell, Ti₆Ga₂Li₂O₁₆. It has a cutoff of 600 eV, mostly the GW potentials, a correction for Pulay stress, and 16 k-points, moved a quarter of a step off Γ. The learned potential PET-MAD relaxed all 82 distinct arrangements of the added and missing atoms. It then searched for distortions from 222 shaken starts, and PBEsol relaxed its lowest 6 minima and went on from the lowest. The arrangements had two searches, of which the second and longer favoured symmetric ones, and replaced the first only if PBEsol put it 3 meV per formula unit lower. As the cell repeats, its added Ga and Li atoms form endless sheets of sites under 4.7 Å apart. Each functional relaxed the atoms and the lattice itself, and went on downhill wherever a vibration at Γ was unstable, alone or with a strain, whose stiffness was taken from the learned potential. So only distortions with this cell's period were tried. PBEsol had put 2 other forms of the rutile cell, with up to 7.6% less volume, within 19 meV per formula unit of its own, so r²SCAN+rVV10 and the LDA then relaxed them too. Since the functionals then had different forms of the rutile cell, PBEsol relaxed another functional's form too. That gave no minimum of this phase over 0.5 meV per formula unit below the one that each functional already had, which may be such a form itself. Each functional's values are for the lowest minimum of this phase that it reached, to within 0.5 meV per formula unit, and any force constants that it takes from PBEsol are for PBEsol's own relaxation of that form or of its start. Each other phase has its own search and relaxations, in a cell and on a k-mesh of its own. HSE06's energies are for the r²SCAN+rVV10 structures, as PBEsol's on a fine k-mesh plus the hybrid's change from it on a coarse one. For the rutile cell it has the lower of two: on the form that r²SCAN+rVV10 kept, and on that functional's relaxation of the one that PBEsol had chosen.", "definitions": "A formula unit is that of the undoped host, TiO₂, with its share of any added or missing atoms. Energies have no zero-point or thermal part, and no surfaces. A cell's framework is the bonds of the cations on Ti's sites, up to 1.3 times each one's mean length. The cell counts as its phase while it keeps most of the ideal framework's bonds, gains few others, and keeps roughly its shape, so it may be tilted, distorted, or rebuilt around a dopant. Coordinations are Hoppe's effective ones.", "known_errors": ["Against measurements, where the first method is judged by marks that were set beforehand.", "The enthalpy from undoped rutile to anatase, brookite and α-PbO₂-type TiO₂, in r²SCAN+rVV10, PBEsol, the LDA and HSE06: 3 changes are off by 169%, 287%, 240% and 305% of their mean size (mark 50%); the sign is right in 0, 0, 0 and 0 of 3 (mark 100%). That misses.", "Every method here puts undoped anatase, brookite and α-PbO₂-type TiO₂ below rutile, though all three are measured to lie above it.", "In four cases, finer k-meshes moved these energies by up to 1.5 meV per formula unit (6% of that difference), and HSE06's by up to 4 meV (1% of that one).", "A doped cell is one arrangement, and not an average over them. So the arrangement, and the cell's shape, can decide the sign of a change, and of a trend with the share.", "The learned potential slightly favours polar forms. Of the first 135 cells that were searched again from another seed, two ended lower, by 1 and 4 meV per formula unit. "], "doubts": ["Some of these results are doubtful; see the notes after them."], "the anatase phase's energy over the rutile one's, in meV per formula unit": {"r²SCAN+rVV10": -33.6, "PBEsol": -62.9, "LDA": -62.1, "HSE06": -68.0, "methods_agree_on_the_sign": "yes"}, "changes": {"from": "rutile TiO₂, stress-free", "the anatase phase's energy over the rutile one's, in meV per formula unit": {"r²SCAN+rVV10": -29.3, "PBEsol": -0.1, "LDA": -27.5, "HSE06": 23.3, "methods_agree_on_the_sign": "no"}}, "each_phase_in_r²SCAN+rVV10": {"rutile": {"space_group": "C2", "a_b_c_A": [4.615, 4.764, 2.919], "volume_per_formula_unit_A3": 32.08, "mean_bond_A_and_coordination": {"Ti": [1.939, 5.3], "Ga": [1.965, 5.6], "Li": [1.94, 4.8]}, "framework's_bonds": {"ideal": 48, "lost": 0, "new": 0}, "largest_shift_from_an_ideal_site_A": 0.27, "HSE06_gap_eV": 3.91}, "anatase": {"space_group": "P-1", "a_b_c_A": [3.871, 3.797, 9.372], "volume_per_formula_unit_A3": 34.44, "mean_bond_A_and_coordination": {"Ti": [1.954, 6.0], "Ga": [1.976, 6.0], "Li": [1.919, 4.1]}, "framework's_bonds": {"ideal": 48, "lost": 0, "new": 0}, "largest_shift_from_an_ideal_site_A": 0.26, "HSE06_gap_eV": 3.62}}, "notes_on_the_results": {"doubts": ["The rutile cell ends in another form in PBEsol than in r²SCAN+rVV10 and the LDA, so their values are for different structures, in which some distances differ by about 0.8 Å or more, even at one volume.", "The functionals end in different forms of the rutile cell, whose framework's bonds number 48 in r²SCAN+rVV10, 44 in PBEsol and 48 in the LDA.", "HSE06's energy for the rutile cell isn't for the form that r²SCAN+rVV10 kept, but for another of that functional's relaxed forms, which HSE06 puts 36 meV per formula unit lower."]}, "run_times": ["a search with the learned potential PET-MAD, 2 runs (26 atoms): 141 to 171 s each on 16 vCPUs (AMD EPYC).", "a search with the learned potential PET-MAD, 2 runs (26 atoms): 201 to 257 s each on 32 vCPUs (AMD EPYC).", "PBEsol relaxation in VASP, 16 runs (26 atoms): 209 to 1,108 s each on 16 vCPUs (AMD EPYC, Intel Xeon).", "PBEsol forces on displaced atoms in VASP, 20 runs (26 atoms): 605 to 1,492 s each on 16 vCPUs (AMD EPYC, Intel Xeon).", "r²SCAN+rVV10 relaxation in VASP, 9 runs (26 atoms): 901 to 2,440 s each on 16 vCPUs (AMD EPYC, Intel Xeon).", "PBEsol permittivity and Born charges by perturbation theory in VASP, 4 runs (26 atoms): 819 to 1,497 s each on 16 vCPUs (AMD EPYC).", "r²SCAN+rVV10 forces on displaced atoms in VASP, 19 runs (26 atoms): 478 to 1,298 s each on 16 vCPUs (AMD EPYC, Intel Xeon).", "r²SCAN+rVV10 forces on a crystal that slides across the grid in VASP, 8 runs (26 atoms): 189 to 1,259 s each on 16 vCPUs (AMD EPYC, Intel Xeon).", "LDA relaxation in VASP, 5 runs (26 atoms): 334 to 1,218 s each on 16 vCPUs (AMD EPYC, Intel Xeon).", "LDA forces on displaced atoms in VASP, 13 runs (26 atoms): 126 to 858 s each on 16 vCPUs (AMD EPYC, Intel Xeon).", "r²SCAN+rVV10 relaxation under constant forces in VASP, 2 runs (26 atoms): 1,639 to 1,908 s each on 16 vCPUs (AMD EPYC, Intel Xeon).", "r²SCAN+rVV10 levels on a fine mesh in VASP (26 atoms): 512 s on 16 vCPUs (AMD EPYC).", "PBEsol relaxation under constant forces in VASP, 2 runs (26 atoms): 325 to 412 s each on 16 vCPUs (AMD EPYC, Intel Xeon).", "PBEsol levels on a fine mesh in VASP, 4 runs (26 atoms): 184 to 373 s each on 16 vCPUs (AMD EPYC, Intel Xeon).", "LDA permittivity and Born charges by perturbation theory in VASP (26 atoms): 1,628 s on 16 vCPUs (AMD EPYC).", "LDA relaxation under constant forces in VASP, 2 runs (26 atoms): 338 to 513 s each on 16 vCPUs (AMD EPYC, Intel Xeon).", "LDA levels on a fine mesh in VASP (26 atoms): 250 s on 16 vCPUs (AMD EPYC).", "HSE06 single point in VASP, 3 runs (26 atoms): 628 to 950 s each on 32 vCPUs (AMD EPYC).", "dielectric-dependent hybrid single point in VASP (26 atoms): 451 s on 32 vCPUs (Intel Xeon)."]}